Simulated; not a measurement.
{"formula": "Cu3Nb2O8", "space_group": "P-1", "property": "a calculation that gave no result", "of": {"calculation": "a search for hops in a learned potential", "settings": {"ion": "O", "by": "interstitial"}}, "method": {"name": "a search for hops in a learned potential, for the crystal as relaxed in r²SCAN", "program": "UPET 0.3.1, and the DFT code"}, "notes": ["The remaining notes are on the crystal's structure and ground state.", "r²SCAN can choose the wrong magnetic order, or give one to a crystal that really has none."], "caution": "The crystal's structure or ground state is in some doubt; see the notes after the results.", "structure": {"cell": {"a": 5.185, "b": 5.467, "c": 6.037, "alpha": 73.08, "beta": 82.57, "gamma": 66.14}, "sites": [["Cu", "1a", 0, 0, 0], ["Cu", "2i", 0.4613, 0.0685, 0.24], ["Nb", "2i", 0.2202, 0.542, 0.6538], ["O", "2i", 0.1711, 0.3112, 0.4008], ["O", "2i", 0.2384, 0.2021, 0.8987], ["O", "2i", 0.2655, 0.7448, 0.833], ["O", "2i", 0.3621, 0.7379, 0.3689]], "relaxed_in": "r²SCAN", "starting_structure": "a calculated one from the Materials Project"}, "ground_state": {"method": "r²SCAN", "program": "dft", "energy_above_hull_meV_per_atom": 28, "magnetic_order": "antiferromagnetic"}, "notes_on_the_results": {"notes": ["No barrier is given for interstitial O, since the search in the learned potential failed to reach the saddle of a hop that may decide the barrier. So DFT had no sound path to calculate. The search ran in the learned potential PET-OMat, in a supercell of 78 atoms that repeats every 9.0 Å, with the crystal's lattice held. The interstitial and its saddles were then relaxed again in a cell of 312 atoms (14.9 Å), whose energies are given. The potential has no notion of charge. The interstitial can rest in several forms. Form A is at (0.89, 0.16, 0.22), with 1 Cu at 1.85 Å, 1 Nb at 2.02 Å and 1 O at 1.44 Å. Form B, which is 0.05 eV higher, is a pair of O atoms 1.43 Å apart that share one O3 site. Form C, which is 0.08 eV higher, is at (0.19, 0.37, 0.26), with 1 Cu at 1.88 Å, 1 Nb at 2.09 Å and 1 O at 1.47 Å. Form D, which is 0.09 eV higher, is at (0.21, 0.36, 0.00), with 1 Nb at 2.10 Å, 1 Cu at 2.18 Å and 1 O at 1.43 Å. Form F, which is 0.37 eV higher, is at (0.00, 0.50, 0.00), with 2 Nb at 2.03 Å, 4 Cu at 2.73 to 2.98 Å, 2 O at 2.05 to 2.09 Å and 4 more O at 2.40 to 2.70 Å. Form G, which is 0.46 eV higher, is at (0.04, 0.01, 0.56), with 2 Nb at 1.92 to 2.03 Å, 4 Cu at 2.61 to 2.96 Å and 5 O at 2.27 to 2.56 Å. Form E is 0.30 eV higher and H is 0.44 eV higher. Energies are counted from the interstitial's lowest form. The interstitial's lowest hops are one from form A to form B, in which 2 atoms move, but not in step, by 0.98 and 0.91 Å, with its saddle at 0.06 eV; one from form G to form G, of 0.93 Å, at 0.51 eV; one from form F to form G, in which 2 atoms move together, by 2.34 and 1.99 Å, at 0.52 eV; one from form A to form F, in which 2 atoms move together, by 2.16 and 0.79 Å, at 0.76 eV; one from form A to form D, in which 2 atoms move together, by 2.18 and 0.79 Å, at 0.77 eV. Of 40 candidate hops, 16 were followed to a saddle. The search dropped 3 of the 40 beforehand, for lying over about 5 eV halfway or for sliding to another resting place. As the potential relaxes them, without DFT, the hops that it followed to a saddle cross the crystal along [0 1 −1] at 0.52 eV, which is at best an upper limit. That figure doesn't count as a value. Halfway along, and roughly relaxed by the potential in the smaller cell, 2 hops whose saddles weren't reached lie at 0.31 eV and 0.64 eV. The search broke down there, so that is no result. Their bands had their highest images at 1.32 eV and 1.08 eV when given up, which is no result either. Every barrier, place, length and energy here, but the perfect crystal's, comes from structures that the learned potential relaxed and DFT didn't. Fixed settings of the search for hops, unless a run says otherwise: BFGS relaxes the defect's forms to 0.015 eV/Å or for 150 steps, whichever comes first. Each hop is first relaxed halfway along, in up to 5 of the roomiest ways past the atoms in between. Only hops that may bear on a barrier, and a few more, get a band, by one of those ways. Another way gets one only if its middle lies below that band's top, so a lower way can be missed. A band starts with 5 to 9 images between its ends, and has springs of 1 eV/Å² and the improved tangent. FIRE moves it to 0.3 eV/Å or for 25 steps, and then, with its top image climbing and looser limits for the others, to 0.04 eV/Å or for 80 steps. A band that passes a resting place is split there. A top image that hasn't settled is then moved on its own, by BFGS. A hop is given up if its ends relax to other places, if over 0.12 eV/Å is left on its top image, or if an atom jumps over 2.2 Å between images. In a larger cell BFGS relaxes each form and saddle to 0.01 eV/Å or for 110 steps, with a saddle kept from moving along its unstable mode, or along its band if none is found. It counts as lost there if its fastest atom's distance to one of its 4 nearest neighbours changes by over 0.3 Å. Any band still running 120 minutes into the search is stopped, and so is any relaxation at 180 minutes. Fixed settings of the denser bands in PET-OMat: up to 12 hops that still have no saddle, and may decide the easiest path or the barrier that was asked for, get such bands from two starts, and keep the lower. Those have 7 to 35 images between their ends, whatever number the run has set, and springs of 5 eV/Å². FIRE moves them whole for up to 250 steps, and only then do their top images climb, by BFGS. They are given up 220 minutes into the search, and in this potential the search's other two limits on time are 180 minutes longer than usual. Within one search, any second potential only recalculates the energies, with no atom moved, and its figures aren't given here.", "The remaining notes are on the crystal's structure and ground state.", "Without a U, the gap in r²SCAN of a compound with moments on an open d shell can be several times too narrow."]}, "run_times": {"this_calculation": ["The learned potential PET-OMat, relaxations and nudged elastic bands for an interstitial's hops, then single points of the smaller cell in MACE-MPA-0 (79 atoms, at least 16 paths, minima and saddles relaxed again with 313 atoms): 3.9 h on 16 vCPUs (AMD EPYC)."]}}